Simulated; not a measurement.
{"material": "amorphous Hf₀.₆La₀.₄O₁.₈ on monolayer WSe₂", "family": "amorphous insulators on monolayer channels", "design": {"channel": "WSe2", "host": "Hf", "guest": "La", "share": 0.4, "nitrogen": 0}, "what": "band alignment of amorphous Hf₀.₆La₀.₄O₁.₈ and monolayer WSe₂, as the mean of 16 stacks", "method": "A stack is periodic, with one perfect trigonal prismatic sheet of 12 formula units between the two faces of a film of the insulator. The film was melted and quenched alone by the learned potential PET-MAD, with every mass set to 25 u, and four hydrogens on each face, which extra anions balance (two H₂O in an oxide). Restraints kept it within 21 Å, the anions apart, and each hydrogen on an anion near its face. That potential, with D3's dispersion, laid the sheet on the film and set the stack's height. Then r²SCAN+rVV10 relaxed its atoms for up to about eight steps at Γ, and r²SCAN at one other k-point lined up the sheet and the film's middle by the potentials at their atoms. The insulator's edges are medians over 6 cells of the glass alone, which PET-MAD quenched and r²SCAN relaxed. They are from PBE0 with 1/ε∞ of exact exchange, in one snapshot of PET-MAD's zero-point and 300 K vibrations. The sheet is cut from the 2H crystal, as r²SCAN+rVV10 relaxes that. Its edges are the free sheet's in HSE06, each moved as spin–orbit coupling moves r²SCAN's. The code is our DFT code, but for the crystal, the spin–orbit shifts and the glass's ε∞, which are VASP's. The optical permittivity is from r²SCAN in VASP.", "check_against_measurements": {"summary": "This method failed its check, against 20 barriers for holes by photoemission on MoS₂ and WS₂ of one or more layers. A change of insulator was 1.31 eV off (root mean square), where 0.5 was allowed and predicting no change gives 1.28. The values were 1.0 eV off, and the worst, one each of TiO₂ and ZnO, 2.5 eV. Three changes of channel on silica were 0.95 eV off, against 0.57. Six conduction edges by internal photoemission were from 0.4 eV too low to 1.4 eV too high. These figures are from before hydrogen was tethered to the anions in the melt. The channel's gap, which the barrier for electrons subtracts, is unchecked, as are the density, the permittivity and the bonds.", "properties": {}}, "caveats": ["The barriers rest on the dipoles of the film's faces, which the potential and the assumed amount of hydrogen set, and the standard errors leave that out. The potential feels no long-range field, and nothing keeps a film unpolarised. So a stack's barriers are for the film's middle, between faces whose own can differ by 2 eV. An insulator that is grown on a sheet may meet it quite differently, and its screening of the sheet's gap isn't included.", "A stack has a gap if r²SCAN gives it over 0.3 eV at its one k-point. The others are averaged in, and the mean is unsound if they are the majority.", "By our own rule, a cell is partly crystallised if its cations' strongest Bragg peak is over half a perfect crystal's. Glassy ones have 0.15 to 0.4 of it, and some lie between.", "The hybrid's gaps of these glasses can miss those of real films by about 2 eV either way. Silica's is 9.9 eV against a measured 8.9 (Afanas'ev and Stesmans, 2000).", "The quick quench leaves defects in some films, such as molecules of water, or silicon with under four anions."], "percent_of_stacks_with_a_gap": 100.0, "channel_gap_ev": 1.763, "values": {"electron_barrier_ev": 2.407, "hole_barrier_ev": 1.665, "insulator_gap_ev": 5.835, "density_g_cm3": 7.774, "optical_permittivity": 4.109}, "standard_errors_of_sampling": {"electron_barrier_ev": 0.096, "hole_barrier_ev": 0.095, "insulator_gap_ev": 0.103, "density_g_cm3": 0.041, "optical_permittivity": 0.019}, "standard_deviation_between_stacks_ev": 0.301, "with_the_glass_edges_from": {"r2scan": {"electron_barrier_ev": 1.895, "hole_barrier_ev": 0.711}, "hse06": {"electron_barrier_ev": 2.273, "hole_barrier_ev": 1.397}, "dielectric_dependent_pbe0_at_rest": {"electron_barrier_ev": 2.606, "hole_barrier_ev": 1.751}}, "partly_crystallised_but_counted_with_the_rest": {"stacks": "0 of 16", "cells_of_the_glass": "0 of 6"}, "estimate_for_four_sheets": {"how": "No such stack was calculated. Four free sheets' edges are placed by the potentials at their outermost sheet's atoms, in the monolayer's line-up. They are from a 6×6 k-mesh, which can widen the gap by about 0.1 eV.", "electron_barrier_ev": 2.523, "hole_barrier_ev": 1.722, "channel_gap_ev": 1.59}, "definitions": "The barrier for holes is the channel's valence edge less the insulator's, and that for electrons is the insulator's conduction edge less the channel's. By our own rule, the glass's valence edge passes over one filled level for every 20 anions, which in oxides usually puts it 0.2 to 0.7 eV under the highest, and with nitrogen can put it further. Its conduction edge passes over up to as many empty levels that are spread over fewer than ten atoms.", "run_times": ["r²SCAN and HSE06 on the channel in our DFT code, 2 runs (3 to 12 atoms): 24 to 45 s each on 16 vCPUs (AMD EPYC, Intel Xeon).", "melt, quench and vibrations of the glass with PET-MAD, 6 runs (98 atoms): 1,473 to 1,861 s each on 4 vCPUs (AMD EPYC).", "r²SCAN relaxation of the glass in our DFT code, 6 runs (98 atoms): 194 to 507 s each on 16 vCPUs (AMD EPYC, Intel Xeon).", "levels of the glass in our DFT code, once with HSE06 and twice with dielectric-dependent PBE0, 6 runs (98 atoms): 481 to 1,260 s each on 16 vCPUs (AMD EPYC, Intel Xeon).", "melt and quench of the film with PET-MAD, 16 runs (124 atoms): 1,356 to 2,573 s each on 4 vCPUs (AMD EPYC).", "relaxation of the sheet on the film with PET-MAD and D3, 16 runs (160 atoms): 383 to 1,130 s each on 4 vCPUs (AMD EPYC).", "r²SCAN+rVV10 relaxation of the stack in our DFT code, 16 runs (160 atoms): 116 to 248 s each on 16 vCPUs (AMD EPYC, Intel Xeon)."]}